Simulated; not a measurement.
{"series": "Responses to fields and strains: Fluorite oxides with 1 Sr on cation sites and 1 anion vacancy, in a cell of 32 formula units, as a (111) film at -3% strain", "what_changes": "the host", "about": "These values are gathered from the members' own records, and the series may have further members that aren't given here. A pair of members is compared in the methods that have both. The methods disagree on it if two put it in opposite orders, each by more than any stated margin, and it's otherwise too close to tell if one is within that margin. Signs are counted likewise. A percentage is null where the mean size is within the margin. Agreement between methods doesn't show that they're right.", "quantities": [{"quantity": "the polar phase's static permittivity normal to the film", "methods_and_checks": ["DFT, for one domain at 0 K, from structures that the learned potential PET-MAD proposed. Each functional has its own relaxations. Against measurements, the static permittivity of stress-free cells in r²SCAN+rVV10 had errors of −31 to +145% (8 values) in HfO2 and its alloys and −11 to +27% (6 values) in ZrO2 and its alloys."], "members": [{"member": "Hf0.5Zr0.5O2", "r²SCAN+rVV10": 24.1, "r²SCAN": 25.3, "PBEsol": 25.8, "LDA": 24.1}, {"member": "HfO2", "r²SCAN+rVV10": 22.2, "r²SCAN": 23.1, "PBEsol": 23.7, "LDA": 22.3}, {"member": "ZrO2", "r²SCAN+rVV10": 26.3, "r²SCAN": 27.7, "PBEsol": 28.1, "LDA": 26.1}], "agreement": {"margin": 0.3, "all methods": {"on_each_member's_sign": {"agree": 3, "disagree": 0}, "on_each_pair's_order": {"agree": 3, "disagree": 0}}, "r²SCAN against r²SCAN+rVV10": {"on_each_member's_sign": {"agree": 3, "disagree": 0}, "on_each_pair's_order": {"agree": 3, "disagree": 0}, "mean_difference": 1.17, "mean_absolute_difference_as_percent_of_the_mean_size": 4.8, "mean_absolute_difference_in_changes_between_members_as_percent_of_their_mean_size": 12.2}, "PBEsol against r²SCAN+rVV10": {"on_each_member's_sign": {"agree": 3, "disagree": 0}, "on_each_pair's_order": {"agree": 3, "disagree": 0}, "mean_difference": 1.67, "mean_absolute_difference_as_percent_of_the_mean_size": 6.9, "mean_absolute_difference_in_changes_between_members_as_percent_of_their_mean_size": 7.3}, "LDA against r²SCAN+rVV10": {"on_each_member's_sign": {"agree": 3, "disagree": 0}, "on_each_pair's_order": {"agree": 3, "disagree": 0}, "mean_difference": -0.0333, "mean_absolute_difference_as_percent_of_the_mean_size": 0.4, "mean_absolute_difference_in_changes_between_members_as_percent_of_their_mean_size": 7.3}}}, {"quantity": "the polar phase's e33, in C/m²", "methods_and_checks": ["DFT, for one domain at 0 K, from structures that the learned potential PET-MAD proposed. Each functional has its own relaxations. Signs are for an axis along the polarisation, as counted from the fluorite structure. This quantity wasn't checked against measurements in HfO2 or ZrO2."], "members": [{"member": "Hf0.5Zr0.5O2", "r²SCAN+rVV10": -2.61, "r²SCAN": -2.25, "PBEsol": -2.5, "LDA": -3.02}, {"member": "HfO2", "r²SCAN+rVV10": -2.26, "r²SCAN": -1.96, "PBEsol": -2.17, "LDA": -2.52}, {"member": "ZrO2", "r²SCAN+rVV10": -3.0, "r²SCAN": -2.61, "PBEsol": -2.9, "LDA": -3.56}], "agreement": {"margin": 0.015, "all methods": {"on_each_member's_sign": {"agree": 3, "disagree": 0}, "on_each_pair's_order": {"agree": 3, "disagree": 0}}, "r²SCAN against r²SCAN+rVV10": {"on_each_member's_sign": {"agree": 3, "disagree": 0}, "on_each_pair's_order": {"agree": 3, "disagree": 0}, "mean_difference": 0.35, "mean_absolute_difference_as_percent_of_the_mean_size": 13.3, "mean_absolute_difference_in_changes_between_members_as_percent_of_their_mean_size": 12.2}, "PBEsol against r²SCAN+rVV10": {"on_each_member's_sign": {"agree": 3, "disagree": 0}, "on_each_pair's_order": {"agree": 3, "disagree": 0}, "mean_difference": 0.1, "mean_absolute_difference_as_percent_of_the_mean_size": 3.8, "mean_absolute_difference_in_changes_between_members_as_percent_of_their_mean_size": 2.7}, "LDA against r²SCAN+rVV10": {"on_each_member's_sign": {"agree": 3, "disagree": 0}, "on_each_pair's_order": {"agree": 3, "disagree": 0}, "mean_difference": -0.41, "mean_absolute_difference_as_percent_of_the_mean_size": 15.6, "mean_absolute_difference_in_changes_between_members_as_percent_of_their_mean_size": 40.5}}}, {"quantity": "the polar phase's d33 with its plane clamped, in pm/V", "methods_and_checks": ["DFT, for one domain at 0 K, from structures that the learned potential PET-MAD proposed. Each functional has its own relaxations. Signs are for an axis along the polarisation, as counted from the fluorite structure. This quantity wasn't checked against measurements in HfO2 or ZrO2."], "members": [{"member": "Hf0.5Zr0.5O2", "r²SCAN+rVV10": -5.3, "r²SCAN": -6.04, "PBEsol": -5.7, "LDA": -5.37}, {"member": "HfO2", "r²SCAN+rVV10": -4.12, "r²SCAN": -4.69, "PBEsol": -4.47, "LDA": -3.97}, {"member": "ZrO2", "r²SCAN+rVV10": -6.22, "r²SCAN": -7.16, "PBEsol": -6.79, "LDA": -6.56}], "agreement": {"margin": 0.05, "all methods": {"on_each_member's_sign": {"agree": 3, "disagree": 0}, "on_each_pair's_order": {"agree": 3, "disagree": 0}}, "r²SCAN against r²SCAN+rVV10": {"on_each_member's_sign": {"agree": 3, "disagree": 0}, "on_each_pair's_order": {"agree": 3, "disagree": 0}, "mean_difference": -0.75, "mean_absolute_difference_as_percent_of_the_mean_size": 14.4, "mean_absolute_difference_in_changes_between_members_as_percent_of_their_mean_size": 17.6}, "PBEsol against r²SCAN+rVV10": {"on_each_member's_sign": {"agree": 3, "disagree": 0}, "on_each_pair's_order": {"agree": 3, "disagree": 0}, "mean_difference": -0.44, "mean_absolute_difference_as_percent_of_the_mean_size": 8.4, "mean_absolute_difference_in_changes_between_members_as_percent_of_their_mean_size": 10.5}, "LDA against r²SCAN+rVV10": {"on_each_member's_sign": {"agree": 3, "disagree": 0}, "on_each_pair's_order": {"agree": 3, "disagree": 0}, "mean_difference": -0.0867, "mean_absolute_difference_as_percent_of_the_mean_size": 3.6, "mean_absolute_difference_in_changes_between_members_as_percent_of_their_mean_size": 23.3}}}, {"quantity": "the tetragonal phase's static permittivity normal to the film, with its fourfold axis at about 55° to the film's normal", "methods_and_checks": ["DFT, for one domain at 0 K, from structures that the learned potential PET-MAD proposed. Each functional has its own relaxations. Against measurements, the static permittivity of stress-free cells in r²SCAN+rVV10 had errors of −31 to +145% (8 values) in HfO2 and its alloys and −11 to +27% (6 values) in ZrO2 and its alloys."], "members": [{"member": "Hf0.5Zr0.5O2", "note": "In every method the tetragonal cell has distorted with the cell's own period, and only 0 to 15% of the Hf and Zr that could have eight bonds keep them. That can halve its permittivity.", "r²SCAN+rVV10": 21.8, "r²SCAN": 21.1, "PBEsol": 21.3, "LDA": 22.2}, {"member": "HfO2", "note": "In every method the tetragonal cell has distorted with the cell's own period, and only 4 to 11% of the Hf and Zr that could have eight bonds keep them. That can halve its permittivity.", "r²SCAN+rVV10": 19.4, "r²SCAN": 19.6, "PBEsol": 19.7, "LDA": 20.0}, {"member": "ZrO2", "note": "In every method the tetragonal cell has distorted with the cell's own period, and only 18 to 29% of the Hf and Zr that could have eight bonds keep them. That can halve its permittivity. The tetragonal phase's ions don't respond linearly to fields of ±1 MV/cm in r²SCAN+rVV10, so its linear values may hold only for much smaller ones.", "r²SCAN+rVV10": 85.6, "r²SCAN": 49.9, "PBEsol": 45.5, "LDA": 58.2}], "agreement": {"margin": 0.5, "all methods": {"on_each_member's_sign": {"agree": 3, "disagree": 0}, "on_each_pair's_order": {"agree": 3, "disagree": 0}}, "r²SCAN against r²SCAN+rVV10": {"on_each_member's_sign": {"agree": 3, "disagree": 0}, "on_each_pair's_order": {"agree": 3, "disagree": 0}, "mean_difference": -12.1, "mean_absolute_difference_as_percent_of_the_mean_size": 28.9, "mean_absolute_difference_in_changes_between_members_as_percent_of_their_mean_size": 54.2}, "PBEsol against r²SCAN+rVV10": {"on_each_member's_sign": {"agree": 3, "disagree": 0}, "on_each_pair's_order": {"agree": 3, "disagree": 0}, "mean_difference": -13.4, "mean_absolute_difference_as_percent_of_the_mean_size": 32.3, "mean_absolute_difference_in_changes_between_members_as_percent_of_their_mean_size": 61.0}, "LDA against r²SCAN+rVV10": {"on_each_member's_sign": {"agree": 3, "disagree": 0}, "on_each_pair's_order": {"agree": 3, "disagree": 0}, "mean_difference": -8.8, "mean_absolute_difference_as_percent_of_the_mean_size": 22.4, "mean_absolute_difference_in_changes_between_members_as_percent_of_their_mean_size": 42.3}}}]}